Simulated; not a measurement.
{"formula": "Na2InNpS4", "space_group": "P2/m", "property": "relaxed structure and formation energy", "method": {"name": "r²SCAN", "program": "dft", "known_error": "On compounds of Pa to Cm in our tests, with or without rVV10, it missed over 50 measured formation enthalpies by 0.07 to 0.08 eV per atom and 147 volumes by 2.2% on average."}, "notes": ["A learned potential took the relaxation's first steps, and DFT finished it. No distortion of lower symmetry was looked for, except any that an order of spins or orbitals brings, so the crystal may be unstable against one.", "The values with spin–orbit coupling rest on a further run, with no atom moved and the spins started along c. All the others leave it out. With Pa to Cm we haven't tested the coupling's effect on the formation energy against measurement, and it can differ much between functionals and between programs.", "The hull is built from a list of measured and predicted phases of these elements, in the same method. Most of those were relaxed by a learned potential and then loosely by DFT, which in a few left the potential's cell as it was.", "In our tests the cohesive energies of Th to Cm missed by up to 1 eV per atom.", "A label such as Na1 counts that element's sites, in the structure's order.", "The formation energy is relative to bcc Na, tetragonal In, α-Np and orthorhombic S₈.", "Our list of phases has no other structure of this formula, so none was compared.", "A partly filled 5f shell has several states in r²SCAN, and a calculation can end in one that is up to 0.1 eV per atom above the lowest, with another gap and another ranking of the magnetic orders.", "The moments on neptunium are the spins alone, without the orbital moment, which opposes the spin and is usually as large or larger. The real moments on neptunium, and their order, may be quite different, or they may vanish.", "Neptunium has no stable isotope, so this crystal is radioactive.", "r²SCAN can choose the wrong magnetic order, or give one to a crystal that really has none."], "values": {"formation_energy_eV_per_atom": -1.473, "energy_above_hull_meV_per_atom": 43, "cohesive_energy_eV_per_atom": 4.06, "band_gap_eV": 0.06, "gap_is_direct": true, "least_direct_gap_eV": 0.06, "density_g_per_cm3": 4.81, "volume_Å3_per_atom": 22.69, "magnetic_order": "antiferromagnetic", "kind_of_order_is_decided_in_this_method": true, "net_moment_μB_per_formula_unit": 0.0, "formation_energy_with_spin_orbit_eV_per_atom": -1.43, "band_gap_with_spin_orbit_eV": 0.0, "dimensions_of_bonding": 3, "is_polar": false, "nearest_neighbours_Å": {"In–S": 2.69, "Np–S": 2.79, "Na–S": 2.86}, "neighbours": {"Na1": "6 S (2 at 2.86 and 4 at 2.87 Å) [NaS₆ octahedron, angles 83 to 97°]", "Na2": "6 S at 2.97 Å [NaS₆ octahedron, angles 84 to 96°]", "In": "6 S (4 at 2.69 and 2 at 2.71 Å) [InS₆ octahedron, angles 85 to 95°]", "Np": "6 S (4 at 2.79 and 2 at 2.83 Å) [NpS₆ octahedron, angles 86 to 94°]", "S1": "2 In at 2.69 Å, 1 Np at 2.83 Å and 3 Na (1 at 2.86 and 2 at 2.97 Å)", "S2": "1 In at 2.71 Å, 2 Np at 2.79 Å and 3 Na (2 at 2.87 and 1 at 2.97 Å)"}, "shortest_distances_of_other_pairs_Å": {"Na–Na": 3.96, "In–Np": 3.96, "In–In": 3.97, "Np–Np": 3.97}, "lowest_mixture_of_other_formulas": [{"formula": "NaInS2", "space_group": "R-3m", "share_of_atoms": 0.5, "formation_energy_eV_per_atom": -1.107, "structure_is_from": "the Materials Project"}, {"formula": "NaNpS2", "space_group": "R-3m", "share_of_atoms": 0.5, "formation_energy_eV_per_atom": -1.927, "structure_is_from": "OQMD"}], "energy_above_that_mixture_meV_per_atom": 43}, "structure": {"cell": {"a": 6.853, "b": 3.966, "c": 7.07, "beta": 109.16}, "sites": [["Na", "1a", 0, 0, 0], ["Na", "1e", 0.5, 0.5, 0], ["In", "1f", 0, 0.5, 0.5], ["Np", "1g", 0.5, 0, 0.5], ["S", "2m", 0.2266, 0, 0.7256], ["S", "2n", 0.2446, 0.5, 0.2675]], "relaxed_in": "r²SCAN", "before_relaxation": {"source": "a calculated one from the Alexandria database", "space_group": "P2/m", "cell": {"a": 6.969, "b": 3.964, "c": 7.033, "beta": 109.19}, "sites": [["Na", "1a", 0, 0, 0], ["Na", "1e", 0.5, 0.5, 0], ["In", "1f", 0, 0.5, 0.5], ["Np", "1g", 0.5, 0, 0.5], ["S", "2m", 0.2386, 0, 0.7221], ["S", "2n", 0.2577, 0.5, 0.2722]]}}, "notes_on_the_results": {"notes": ["Through its 6 S, Na1 shares edges with 6 Na, 4 In and 2 Np, and corners with 6 Np. Through its 6 S, Na2 shares edges with 6 Na, 2 In and 4 Np, and corners with 6 In. Through its 6 S, In shares edges with 6 Na, 2 In and 4 Np, and corners with 6 Na. Through its 6 S, Np shares edges with 6 Na, 4 In and 2 Np, and corners with 6 Na.", "Its gap is called direct or indirect in the zone of the magnetic cell, which is twice as large as the crystal's primitive cell and folds its bands. r²SCAN puts the filled 5f levels of neptunium too high and the empty ones too low, so the real gap may be much wider than r²SCAN's.", "With spin–orbit coupling it has no gap, as the valence and conduction bands overlap by at least 0.07 eV."]}, "run_times": {"relaxation_and_ground_state": ["The learned potential PET-OMat, first guess at the structure, which DFT may not use (8 atoms): 9 s on 4 vCPUs (Intel Xeon).", "r²SCAN single point (8 atoms, 54 k-points, spin-polarised): 47 s on 4 vCPUs (Intel Xeon).", "r²SCAN single point, 23 runs (spin-polarised): from 14 s (8 atoms, 256 k-points, light settings) to 12 min (16 atoms, 320 k-points) on 16 vCPUs (Intel Xeon), summing to 32 min.", "r²SCAN relaxation, 5 runs (spin-polarised): from 1.9 min (8 atoms, 240 k-points, 6 steps) to 13 min (32 atoms, 60 k-points, 7 steps) on 16 vCPUs (Intel Xeon), summing to 29 min.", "r²SCAN single point with band energies, 4 runs (16 atoms, spin-polarised): from 48 s (84 k-points, bands at 9 k-points) to 15 min (320 k-points, bands at 220 k-points) on 16 vCPUs (Intel Xeon), summing to 41 min.", "r²SCAN+SOC single point with band energies (16 atoms, 84 k-points, bands at 9 k-points): 11 min on 16 vCPUs (Intel Xeon).", "Together these used 30 vCPU-hours."]}}